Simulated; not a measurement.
{"formula": "CsCuCrF6", "space_group": "Imma", "property": "band gap", "method": {"name": "HSE06, without phonons or spin–orbit coupling", "program": "dft", "known_error": "In our tests on 44 magnetic insulators of 3d metals, HSE06 missed the measured gap, mostly an edge of absorption, by 0.7 eV on average, and was usually too wide."}, "notes": ["Whether the gap is direct is judged in the zone of the magnetic cell, which is twice as large as the crystal's primitive cell and folds its bands.", "Excitations within a partly filled d shell can absorb light far below this gap.", "The remaining notes are on the crystal's structure and ground state.", "r²SCAN+U can choose the wrong magnetic order, or give one to a crystal that really has none."], "caution": "The crystal's structure or ground state is in some doubt; see the notes after the results.", "structure": {"cell": {"a": 7.066, "b": 7.379, "c": 10.552}, "sites": [["Cs", "4e", 0, 0.25, 0.6202], ["Cu", "4c", 0.25, 0.25, 0.25], ["Cr", "4a", 0, 0, 0], ["F", "4e", 0, 0.25, 0.3138], ["F", "4e", 0, 0.25, 0.9433], ["F", "16j", 0.1926, 0.0457, 0.1211]], "relaxed_in": "r²SCAN+U (U = 1 eV on Cr)", "starting_structure": "a calculated one from the Materials Project"}, "values": {"band_gap_eV": 4.06, "gap_type": "direct", "least_direct_gap_eV": 4.06, "sizes_of_the_largest_moments_within_atomic_spheres_μB": {"Cr": 2.41, "Cu": 0.84}}, "ground_state": {"method": "r²SCAN+U", "program": "dft", "energy_above_hull_meV_per_atom": 0, "band_gap_eV": 0.97, "magnetic_order": "antiferromagnetic"}, "notes_on_the_results": {"notes": ["The remaining notes are on the crystal's structure and ground state.", "In its magnetic order, a distortion strains the crystal by up to 0.2% and shifts atoms by up to 0.02 Å, which is averaged out in the structure that is given."]}, "run_times": {"this_property": ["HSE06 single point with band energies (36 atoms, 16 k-points, bands at 4 k-points, spin-polarised): 1.9 min on 32 vCPUs (Intel Xeon)."]}}